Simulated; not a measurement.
{"formula": "BiMnFeAmO6", "space_group": "P2_1", "property": "refractive index and optical absorption", "method": {"name": "r²SCAN+U by independent particles, moved to HSE06's gap, without excitons, local fields, phonons or spin–orbit coupling", "program": "dft", "known_error": "In our test on PbTe, whose gap spin–orbit coupling nearly closes, this method falsely made it a solar cell of 28% efficiency."}, "notes": ["Spin–orbit coupling, which is left out, splits a partly filled f shell, and may change the gap and this spectrum markedly.", "HSE06 can hold up moments and open a false gap in a compound that is really a metal, as many with one d electron or a mixed valence are.", "The onsets share the error of HSE06's gap. We have no test on such magnets, and in our tests on four magnetic dioxides of actinides HSE06 missed the measured gap by 0.3 eV on average.", "Coordinates of k are in the reciprocal axes of the conventional cell.", "The remaining notes are on the crystal's structure and ground state.", "Nearly all the compounds of Am from which the hull is built are copies of like elements' compounds, so a missing competing phase is likelier than usual.", "A partly filled 5f shell has several states in r²SCAN, and a calculation can end in one that is up to 0.1 eV per atom above the lowest, with another gap and another ranking of the magnetic orders. In our tests against measurement, r²SCAN bound trivalent americium too weakly, by about 0.8 eV for each Am atom, and tetravalent by 0.4. So it can make americium divalent where it really isn't.", "The ground state's moments on americium are the spins alone, without the orbital moments that spin–orbit coupling brings. In trivalent americium, the usual kind, the orbital moment cancels the spin, so americium may really have no moment.", "r²SCAN puts the filled 5f levels of americium too high and the empty ones too low, so the real gap may be much wider than r²SCAN's, as it was by 1.5 to 2 eV in our tests of three dioxides.", "With spin–orbit coupling a gap in r²SCAN+U is usually too narrow, so it needn't be nearer the real one than the gap without.", "r²SCAN+U can choose the wrong magnetic order, or give one to a crystal that really has none."], "caution": "Some of these results are doubtful; see the notes after them.", "structure": {"cell": {"a": 5.429, "b": 5.668, "c": 7.644, "beta": 89.22}, "sites": [["Bi", "2a", 0.2452, 0, 0.0009], ["Mn", "2a", 0.2519, 0.447, 0.2532], ["Fe", "2a", 0.248, 0.4468, 0.7501], ["Am", "2a", 0.2601, 0.8951, 0.5003], ["O", "2a", 0.0438, 0.7693, 0.787], ["O", "2a", 0.0788, 0.7403, 0.2135], ["O", "2a", 0.1676, 0.4686, 0.4952], ["O", "2a", 0.3424, 0.422, 0.0065], ["O", "2a", 0.4326, 0.16, 0.2933], ["O", "2a", 0.4568, 0.1286, 0.7072]], "relaxed_in": "r²SCAN+U (U = 1.7 eV on Mn and 2.5 eV on Fe)", "starting_structure": "a guess, made by putting other elements into another crystal's structure, with its cell estimated from like compounds, by learned potentials and a fit to DFT's volumes"}, "values": {"refractive_index_at_long_wavelengths": 2.6, "electronic_permittivity": 6.74, "refractive_index_at_589_nm": 2.96, "refractive_index_at_589_nm_by_polarisation": {"at 28° from c": 2.89, "at 29° from a": 2.94, "along b": 3.03}, "birefringence_at_long_wavelengths": 0.018, "birefringence_at_589_nm": 0.136, "abbe_number": null, "onset_of_direct_absorption_at_1_per_μm_eV": 2.17, "onset_above_band_gap_eV": 0.97, "onset_of_direct_absorption_at_10_per_μm_eV": 2.24, "direct_absorption_at_589_nm_per_μm": 0, "efficiency_of_an_ideal_solar_cell_0.5_μm_thick_by_direct_absorption_percent": 8.4}, "ground_state": {"method": "r²SCAN+U", "program": "dft", "energy_above_hull_meV_per_atom": 82, "magnetic_order": "ferrimagnetic"}, "notes_on_the_results": {"notes": ["Spin–orbit coupling takes much of r²SCAN+U's gap, so this spectrum, which lacks it, may be far from the real one.", "Every transition is moved up by 1.46 eV, which makes the least direct gap 2.17 eV, as in HSE06. The band gap in HSE06 is 1.20 eV, and without a phonon or the flip of a spin nothing is absorbed between the two.", "The transition across r²SCAN+U's least direct gap, at a point near k = (0.5, 0.27, 0.01), is forbidden or nearly so: its Kane energy 2|p|²/m is under 0.01 eV. No transition at that point up to 3.0 eV higher has a mean Kane energy of 1 eV. But absorption is strong just above that gap, so the transition across the least direct gap doesn't describe the edge.", "The polarisations' onsets lie close together: their spread, from where one reaches 1 per μm to where all do, is 0.01 eV.", "Up to 9 eV, the mean ε₂, smoothed by 0.1 eV, has peaks of 1.8 at 2.3 eV, 9.0 at 3.6 eV and 7.4 at 7.4 eV.", "The mean index doesn't rise from 656 nm to 486, where it is 2.81 and 2.78, so it has no Abbe number.", "Sunlight (AM1.5G) offers 40.1 mA/cm² above the band gap of 1.20 eV, of which a film 500 nm thick on a mirror, with no reflection at its front, absorbs 10.6 by direct transitions. With only the radiative loss of a perfect absorber with that gap, a film's efficiency would be 8.4%. That is as uncertain as the absorption near the edge.", "The shift exceeds the gap that it corrects, so the strength of the absorption near the edge is uncertain. Where that absorption is strong, the index is uncertain too, even at long wavelengths. In a magnet one shift for all transitions is crude, and those within an ion's own shell, which colour many such crystals, are missing. With Bi and Am, spin–orbit coupling could lower the edge by anything from almost nothing to about 1.2 eV, and no value from this spectrum is corrected for that. If p, d or f levels of Bi and Am form a band edge, spin–orbit coupling mixes them, which can brighten a weak or forbidden transition, though not one that parity forbids. r²SCAN+U misplaces the f levels of Am, so the transitions from or to them are unreliable.", "The remaining notes are on the crystal's structure and ground state.", "Against the structure on which the magnetic orders were first compared, the lowest one's relaxation strains the crystal by up to 2.3% and shifts atoms by up to 0.05 Å."]}, "run_times": {"this_property": ["HSE06 single point with band energies, 2 runs (20 atoms, 36 k-points, bands at 9 k-points, spin-polarised): 11 to 12 min each on 16 vCPUs.", "PBEsol+U single point, 2 runs (20 atoms, 12 k-points, spin-polarised): 44 s to 2.3 min each on 4 vCPUs (Intel Xeon).", "PBEsol+U search for the lowest filling of the orbitals (20 atoms, 12 k-points, spin-polarised, light settings): 3.9 min on 4 vCPUs (Intel Xeon).", "r²SCAN+U single point with independent-particle optics, 2 runs (20 atoms, 168 k-points, spin-polarised): 92 s (1 k-point for the optics, 70 empty bands) and 23 min (98 empty bands, k·p interpolation between the k-points) on 16 vCPUs.", "Together these used 13 vCPU-hours."]}}